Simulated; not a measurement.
{"formula": "RuIn3", "space_group": "P4_2/mnm", "property": "vacancy", "of": {"defect": "In vacancy", "site": ["In", "4c", 0, 0.5, 0], "charge": 0}, "method": {"name": "r²SCAN supercell, relaxed in a fixed cell", "program": "dft", "known_error": "In 25 pure metals the vacancy's energy was 0.3 eV from the measured one on average and up to 1.1 eV off, and five vacancies other than O's in compounds with a gap were 0.2 to 1.1 eV too low; no alloy or metallic compound was checked, and of magnetic compounds only two oxides, whose O vacancies were 0.3 and 0.9 eV too high."}, "notes": ["It is in a supercell of 64 atoms that repeats every 12.3 Å.", "In the compound the chemical potential of In is at most its element's, and wherever it is lower, the vacancy costs less by as much.", "Only the neutral defect was calculated, though in a crystal with a gap a charged one may cost less.", "An element's sites are numbered in the order in which the structure lists them.", "The remaining notes are on the crystal's structure and ground state.", "In an intermetallic compound, boride, carbide or silicide of a transition metal, the gap in r²SCAN can be too wide as well as too narrow."], "caution": "Some of these results are doubtful; see the notes after them.", "values": {"formation_energy_with_its_atom_put_in_its_element_eV": 2.51, "the_same_with_no_atom_moved_eV": 2.73, "element_as": "tetragonal In (space group I4/mmm)", "change_of_net_moment_muB": null}, "structure": {"cell": {"a": 7.022, "c": 7.297}, "sites": [["Ru", "4f", 0.156, 0.156, 0], ["In", "4c", 0, 0.5, 0], ["In", "8j", 0.3448, 0.3448, 0.2636]], "relaxed_in": "r²SCAN", "starting_structure": "a calculated one from the Materials Project"}, "ground_state": {"method": "r²SCAN", "program": "dft", "energy_above_hull_meV_per_atom": 0, "magnetic_order": "none"}, "notes_on_the_results": {"notes": ["Of the sites that DFT relaxed, the cheapest is In1.", "Relaxing moves the nearest atoms: 2 Ru by 0.13 Å outwards on average; 4 In by 0.08 Å inwards on average.", "The crystal's gap in r²SCAN is 0.39 eV, and the vacancy leaves 3.0 empty states in it, about 0.2 eV above the valence band (from −0.2 to 0.4 eV in this cell).", "A learned potential (PET-OMat) gave DFT its first guesses, and found no other low minimum by pushing the atoms around this vacancy. Also relaxed: In2, 0.36 eV higher (its largest move is In's 0.20 Å).", "The net moment changed by 1.23 μB, which can't be trusted, since so small a cell shares the vacancy's electrons or holes between the two spins."]}, "run_times": {"this_property": ["The learned potential PET-OMat, relaxations of a supercell with a vacancy (63 atoms, 2 defect positions): 36 s on 16 vCPUs (AMD EPYC).", "r²SCAN relaxation in a fixed cell, 5 runs (2×2×2 k-mesh): from 3.5 min (63 atoms, 6 steps) to 9.3 min (63 atoms, spin-polarised, 4 steps) on 16 vCPUs, summing to 32 min.", "r²SCAN single point, 7 runs (63 atoms, spin-polarised): from 99 s to 6.3 min (both of those: 2×2×2 k-mesh) on 16 vCPUs, summing to 22 min.", "r²SCAN single point (16 atoms, 32 k-points): 7 s on 4 vCPUs (AMD EPYC).", "Together these used 14 vCPU-hours.", "Its runs, timed or not, include those on the perfect crystal, but not any shared ones behind its element's energy."]}}